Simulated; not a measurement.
{"film": "Mo3Si", "face": "Mo₃Si(110)", "precursor": "MoOCl4", "co_reactants": ["SiCl4", "H2"], "about": "A calculated cycle of thermal atomic layer deposition (ALD), in growth on one face of the film itself, so it says nothing of nucleation on another material. Its values are calculated, and use a measurement only where they say so. The precursor and the process may never have been tried, and volatility wasn't calculated. * marks an adsorbed species, (g) a gas and (s) a solid. Formulas show which atoms are joined, and no multiple bonds.", "caveat": "In rev-vdW-DF2's tests of this slab with Cl, CO and an adatom, a finer k-mesh than the energies' moved an energy of adsorption by up to 0.008 eV (0.5%), a wider cell (where the site was the same) by 0.005 eV (0.3%), and more held layers by 0.05 eV (3.1%), where the percentages are of those energies' mean size.", "series": ["Thermal ALD on Mo₃Si(110) with SiCl4 and then H2, in which the metal's precursor changes", "Thermal ALD on Mo₃Si(110) from MoOCl4, in which the co-reactant changes", "Thermal ALD from MoOCl4 and SiCl4 and then H2, in which the film or its face changes"], "conditions": "MoOCl4 at 10 Pa for 2 s, then SiCl4 at 100 Pa for 10 s, then H2 at 100 Pa for 10 s, each followed by 5 s in vacuum.", "method": {"slab": "The slab was cut from the crystal at rev-vdW-DF2's lattice (a = 4.891 Å), and is 6.7 Å thick, with its lowest 44% of atoms held and Si outermost. In rev-vdW-DF2 it had the lowest surface energy of 15 endings of 5 low-index faces that aren't polar, each in its smallest cell, at chemical potentials midway between those of the film's equilibria with its two neighbouring solids.", "dft": "Plane-wave PAW DFT in our DFT code. Each adsorbed fragment and each step was calculated alone on a slab about 11 to 14 Å wide. Learned potentials proposed poses and paths, and rev-vdW-DF2 gave the structures and the adsorbates' harmonic vibrations. r²SCAN+rVV10, optB88-vdW and RPBE are single points on those. optB88-vdW is close kin to rev-vdW-DF2, so their agreement shows little. RPBE has no dispersion, and can leave a molecule unbound on those structures, which acts as a false barrier to its landing, so its kinetics means little for bulky precursors.", "network": "The steps were listed by rule: the loss of each ligand, the scissions of small fragments, chosen transfers of H and of ligands, and the ways to volatile products. A step outside that list may be faster. A metal complex or silane that any of our cycles doses is taken only in the pose in which it lands, even where a step makes it on the face. Some have a form that is lower by 0.2 to about 2 eV, so such a step can be far too slow.", "rates": "Harmonic transition-state theory, on the adsorbates' own modes less a saddle's lowest, with those under 50 cm⁻¹ raised to that, and ideal gases with their full entropy. There's no tunnelling, and equivalent paths count once. Diffusion and a molecule's landing in its adsorbed state are assumed to have no barrier. An atom joins or leaves a solid, with no barrier, as a bare adatom. On a flat face a lone one usually lies well above the solid, so the last ligand may leave more easily at a real step or island. A metal atom can also do so with one of the face's O, as at a kink, and in a further run with one halogen. Either can give etching, which may or may not be real. Where DFT's layers of a compound film's own elements, or of Al or Zn, gather into islands, atoms also pass straight between those and the solids, which can speed etching as well as growth, though a step's values are a lone adatom's. Other atoms first have to leave theirs.", "simulation": "Our own mean-field rate equations, with 15 sites a nm² and nothing fitted to measurements, ran from the clean face for up to 100 cycles. Residues can go on building up for thousands, so even a growth that isn't marked as still changing may later fall, or stop. By-products never return, one with a metal, Si or B but no C or H leaves no faster than its vapour pressure in that functional allows (where it isn't also a reactant, and the calculated solids and 100 Pa of O2 can make it up; RPBE's is often many powers of ten above the others', and can give false etching), and the face keeps its structure. In a cycle, residues stay on top and block the face, and a solid that their chemical potentials favour is only noted. The precursor was also run by itself, on the steps that all its cycles on this face share, and once more with its metal's carbides, nitrides, oxides and phosphides free to grow and one atomic layer of the film within reach. Any carbon of its own can also become graphite, with no barrier, in a third such run, and in no other. In those three its own O, and its N except on a nitride, are crowded as its other fragments are. No other solid has a surface of its own, so the model can miss the growth of an oxide that ends a real window. The cycles ended sooner only where they repeated exactly, or were very slow to integrate. Any others are marked as still changing if their deposit varied by over 5% plus 0.005 atoms a nm² in the last 30, unless they swing. A swing's mean can depend on the time steps. The metal and each calculated compound of the film's two elements can grow, with no barrier to nucleation or to mixing, though a bare metal atom reaches a compound only through its pure solid, and one atomic layer of the earlier film can react in each cycle, or in the whole of a reactant's run by itself. Many windows rest on that depth. Si or B that nothing takes up stays adsorbed, so its dose limits itself by assumption. Bare foreign adatoms that are under 1e-20 a site name no solid, unless the face also holds islands of them, or bare carbon chains.", "crowding": "A fragment's binding weakens as in DFT's layers of it, or of one with the same two or more atoms other than H, and steeply beyond the densest, which a small cell can make too sharp for a large ligand. Any other, and NH3, is raised by the layer's spreading pressure times its van der Waals footprint, and if it's volatile by at most its binding. Any attraction in DFT's layers is left out, unless single atoms gather into islands. A gas with a calculated vapour pressure counts as volatile above 1e-4 Pa, a sharp switch that can itself start or stop the growth. Only this cycle's own layers lend their curves, so another cycle on this face may crowd the same fragment differently. A molecule that may lie on top of the layer takes almost no room, so one that evaporates slowly can pile up past a layer. A metal complex's saddle is raised as its reactants are, and any other by the mean of its two sides. There are no hydrogen bonds between unlike species, so NH3 and H2O are hindered too much. In 5678 of our rev-vdW-DF2 calculations of a fragment or a saddle in a layer of another, made after this rule was chosen, the mean rise was 0.52 eV, and 0.80 eV by this rule, whose mean error was 0.50 eV (77% of the rises' mean size). 40% of those layers were of O, CO, Cl or F, and 75% on pure metals. A full layer can jam, since a step's products need their whole size in it, which can give a false lack of growth. Growth can be very sensitive to those sizes: making one residue 7% smaller cut one cycle's a hundredfold, and giving fragments that differ only in H their own sizes, in place of one, moved some onsets by over 200 K, in several functionals alike. The model also assumes that H crowds only H, that bare metal atoms crowd only each other, that a co-reactant's own O, N, halogen, Si, B, Al or Zn species crowd only each other (but for O beside a halide or oxide precursor), and that all the rest crowd each other. In DFT's layers those groups do crowd each other. The assumption stands in for a real layer's defects and for reactions on top of it, so the groups' amounts can add up to more than a real face holds. One further run has a single group."}, "checks_against_measurements": ["This model missed our pass mark against published processes (70% of each outcome right, and temperatures within 50 K, better than guessing their median and 75% in order). So did an earlier version, whose cases guided its changes. It ran at its own doses, on flat faces, and is fitted to no case, but wasn't built blind to any. Growth counted, self-limited or not, at any temperature that the paper tried, unless one foreign solid stayed favoured. The figures are rev-vdW-DF2's. Its new cases are too few for a pass. Of 6 processes that grew the metal, it grew it in 3, but all of those are just old cases with one more dose. In 6 that grew an oxide or a nitride, it grew no metal, but nothing else either. For 7 precursors, its temperatures of decomposition were a mean 219 K from the published ones (42% of the absolute temperature; +162 K with its sign), or 120 K (23%; +40 K) if their carbon can become graphite, against 85 K for guessing their median. Many of the published ones are only upper bounds, and one is disputed. On the old cases, which are no test of the changes, it grew the metal in 19 of the 24 that did (RPBE in 4, and rev-vdW-DF2 in 2 if every adsorbate crowds every other), and wrongly in 3 of the 11 that didn't. It was off by 78 K (16%; +58 K) in 18 lowest reported temperatures of growth, against 47 K for guessing, and by 267 K (50%; +255 K) in 8 of decomposition, or 126 K (24%; +37 K) with graphite, against 86 K. Temperatures outside 50 to 650 °C count as those ends, and without graphite 9 of the 15 precursors didn't decompose below 650 °C. Most of the processes that grew the metal burn the ligands of Ru, Rh or Ir, and none confirms the model's growth from a chloride, or of a silicide or an aluminide.", "Against the tabulated enthalpies of 26 whole reactions of 12 precursors (halides, carbonyls and RuO₄), for each molecule of precursor, the mean absolute error was 1.57 eV (47% of the mean size) in rev-vdW-DF2, 1.59 (47%) in r²SCAN+rVV10, 1.94 (57%) in optB88-vdW and 1.76 (52%) in RPBE. Every one was too far uphill in every method, so the methods' spread doesn't show this error. VASP repeated three of them in all but RPBE, and was a further 0.05 to 0.36 eV uphill (2% to 13% of the error). In rev-vdW-DF2, 93 differences between them of over 0.3 eV (5.1 on average) were 15% off, and 95% had the right sign. So rev-vdW-DF2 missed our pass mark (0.5 eV and 15%). For 3 that burn two precursors' ligands, the mean absolute error was 5.53 eV (8.9% of the mean size) in rev-vdW-DF2, 4.46 (7.1%) in r²SCAN+rVV10, 5.67 (9.1%) in optB88-vdW and 4.88 (7.8%) in RPBE. So rev-vdW-DF2 missed our pass mark (the same).", "Against 15 barriers of small molecules on Ru, Rh, Ir and NiAl, derived from measurements (three are those of functionals that match molecular beams, one of them RPBE), the mean absolute error was 0.41 eV (46% of the mean size) in rev-vdW-DF2, 0.50 (55%) in r²SCAN+rVV10, 0.35 (39%) in optB88-vdW and 0.16 (18%) in RPBE. On average rev-vdW-DF2 put the 7 from the gas 0.56 eV (77%) too low, the 5 splittings on the surface 0.29 eV (31%) too low and the 3 recombinations 0.28 eV (22%) too high. In rev-vdW-DF2, 29 differences between them of over 0.2 eV (0.87 on average) were 58% off, and 86% had the right sign. So rev-vdW-DF2 missed our pass mark (0.2 eV and 25%, with differences under 50% off and 85% right in sign). RPBE met it. Trends between faces are barely tested. No measured case had a halogen, a precursor or a large ligand, or was on Mo or a silicide.", "Against 9 binding energies of H, O and small molecules on Ru, Rh and Ir, derived from measurements, the mean absolute error was 0.33 eV (29% of the mean size) in rev-vdW-DF2, 0.49 (43%) in r²SCAN+rVV10, 0.33 (29%) in optB88-vdW and 0.29 (25%) in RPBE. In rev-vdW-DF2, all of them were too strong. RPBE's error is mostly that of NH₃ and two alkanes, which it binds too weakly or not at all. In rev-vdW-DF2, 7 differences between them of over 0.2 eV (0.61 on average) were 25% off, and 100% had the right sign. So rev-vdW-DF2 missed our pass mark (0.2 eV and 25%, with differences under 50% off and 85% right in sign). Trends between faces are barely tested. No measured case had a halogen, a precursor or a large ligand, or was on Mo or a compound."], "this_network": {"fragments": 47, "steps": {"with a saddle": 68, "with no saddle on their lowest proposed path": 4, "with an estimated top": 2, "dropped, since a fragment of theirs falls apart by itself": 1}, "layers": 9}, "how_steps_are_given": "Each functional's list is the reaction energy and the barrier (electronic, in eV), and log10 of the rate constant per second at 200, 300 and 400 °C. All are for the bare face, and count from reactants that lie apart, so crowding changes them. A rate is the constant times each reactant's coverage, and a landing's is for one site at its dose's pressure. The bonds and the prefactor are rev-vdW-DF2's, and the prefactor goes with the electronic barrier at 300 °C. The lists of fastest steps rank only scissions, chosen transfers and desorption, and not additions or most other reverse steps, which may be faster.", "cycle": {"simulation": "rev-vdW-DF2's at 400 °C", "outcome": "etching; a dose converts or removes nearly all of the main solid within reach, so the amounts may depend on that assumed depth", "route": "A closed route for one unit of film, which doesn't run at any useful rate. It's pieced together from the commonest steps in any of that simulation's cycles, with a preference for taking up a co-reactant and for ordinary by-products.", "net": {"reaction": "3 MoOCl4(g) + SiCl4(g) + 11 H2(g) → Mo3Si(s) + 16 HCl(g) + 3 H2O(g)", "electronic energy, and free energy at 200, 300 and 400 °C with each gas at 1 bar, in eV": {"rev-vdW-DF2": [4.1, 1.39, 0.71, 0.05], "r²SCAN+rVV10": [3.84, 1.13, 0.45, -0.21], "optB88-vdW": [5.53, 2.82, 2.14, 1.48], "RPBE": [3.55, 0.84, 0.16, -0.5]}, "agreement": "The functionals agree on the sign at 300 °C, where they differ by up to 1.98 eV, or 229% of its mean size.", "by_other_methods": {"about": "Enthalpy at 298 K, partly from measurement. The gases and the solid's free atoms are in each method, in Gaussians, with rev-vdW-DF2's vibrations. The atoms condense by their elements' measured enthalpies of sublimation (CRC Handbook, 2000), and a compound forms from its elements in rev-vdW-DF2. It has no spin–orbit coupling, whose lowering of a heavy atom would put deposition further downhill. No rate or simulation uses it. Against the tabulated enthalpies of 12 reductions of gaseous halides and oxides by H₂, the mean absolute error was 0.46 eV (20% of the mean size) in ωB97M-V, 0.55 (23%) in ωB97M(2) and 0.35 (15%) in CCSD(T). So ωB97M-V missed our pass mark (0.5 eV and 15%). On the 26 reactions by which the slabs' methods were checked, the mean absolute error was 0.72 eV (21% of the mean size) in ωB97M-V, 0.85 (25%) in ωB97M(2) and 0.32 (9.4%) in CCSD(T). On the 3 that burn ligands, the mean absolute error was 1.68 eV (2.7% of the mean size) in ωB97M-V, 1.68 (2.7%) in ωB97M(2) and 0.32 (2.1%) in CCSD(T) (on the 1 that gave a value). No scored case had Rh or Ir.", "enthalpy_at_25_°C_eV": {"CCSD(T)": -1.07, "ωB97M-V": -2.03, "ωB97M(2)": 0.47}}}, "doses": [{"dose": "MoOCl4", "sum": "3 Mo3Si(s) + 3 MoOCl4(g) → 12 Mo(s) + 3 SiCl4(g) + 3 O*", "steps": [{"step": "MoOCl4(g) → MoOCl4*", "times": "3", "rev-vdW-DF2": [-3.48, 0.0, 3.7, 3.7, 3.6], "r²SCAN+rVV10": [-3.67, 0.0, 3.7, 3.7, 3.6], "optB88-vdW": [-3.5, 0.0, 3.7, 3.7, 3.6], "RPBE": [-1.64, 0.0, 3.7, 3.7, 3.6]}, {"step": "MoOCl4* → MoOCl3* + Cl*", "times": "3", "rev-vdW-DF2": [-0.45, 0.08, 11.8, 11.9, 12.1], "r²SCAN+rVV10": [-0.44, 0.06, 12.0, 12.1, 12.2], "optB88-vdW": [-0.39, 0.05, 12.0, 12.1, 12.2], "RPBE": [-0.2, 0.01, 12.5, 12.5, 12.5], "bonds_at_the_saddle": "Mo–Cl 3.22 Å", "log10_prefactor": 12.6}, {"step": "MoOCl3* → MoOCl2* + Cl*", "times": "3", "rev-vdW-DF2": [-0.19, 0.14, 11.7, 11.9, 12.1], "r²SCAN+rVV10": [-0.18, 0.18, 11.3, 11.6, 11.8], "optB88-vdW": [-0.19, 0.12, 11.8, 12.1, 12.2], "RPBE": [-0.49, 0.0, 13.0, 13.1, 13.1], "bonds_at_the_saddle": "Mo–Cl 3.65 Å", "log10_prefactor": 13.1}, {"step": "MoOCl2* → MoOCl* + Cl*", "times": "3", "rev-vdW-DF2": [-0.03, 0.13, 11.4, 11.7, 11.8], "r²SCAN+rVV10": [-0.09, 0.12, 11.5, 11.7, 11.9], "optB88-vdW": [-0.02, 0.14, 11.3, 11.6, 11.8], "RPBE": [-0.2, 0.21, 10.6, 11.0, 11.2], "bonds_at_the_saddle": "Mo–Cl 2.75 Å", "log10_prefactor": 12.8}, {"step": "MoOCl* → MoO* + Cl*", "times": "3", "rev-vdW-DF2": [0.6, 3.1, 4.7, 5.9], "r²SCAN+rVV10": [0.75, 0.97, 2.0, 3.8, 5.1], "optB88-vdW": [0.62, 0.89, 2.9, 4.6, 5.7], "RPBE": [0.63, 1.02, 1.5, 3.4, 4.7], "bonds_at_the_saddle": "Mo–Cl 3.73 Å", "log10_prefactor": 12.4}, {"step": "MoO* → Mo(s) + O*, as at a kink, with no saddle by assumption", "times": "3", "reaction_energy_eV": {"rev-vdW-DF2": -0.57, "r²SCAN+rVV10": -0.6, "optB88-vdW": -0.57, "RPBE": -0.37}}, {"step": "Mo3Si(s) → 3 Mo(s) + Si*", "times": "3", "reaction_energy_eV": {"r²SCAN+rVV10": 1.03, "optB88-vdW": 0.8, "RPBE": 0.95}}, {"step": "Cl* + Si* → SiCl*", "times": "3", "rev-vdW-DF2": [0.14, 0.37, 8.5, 9.2, 9.6], "r²SCAN+rVV10": [0.07, 0.43, 7.8, 8.7, 9.2], "optB88-vdW": [0.07, 0.35, 8.7, 9.4, 9.8], "RPBE": [-0.12, 0.26, 9.6, 10.1, 10.5], "bonds_at_the_saddle": "Si–Cl 2.30 Å", "log10_prefactor": 12.5}, {"step": "SiCl* + Cl* → SiCl2*", "times": "3", "rev-vdW-DF2": [-0.01, 0.41, 8.0, 8.8, 9.3], "r²SCAN+rVV10": [0.02, 0.48, 7.3, 8.2, 8.8], "optB88-vdW": [-0.05, 0.39, 8.2, 9.0, 9.5], "RPBE": [0.03, 0.33, 8.8, 9.5, 9.9], "bonds_at_the_saddle": "Cl–Si 2.25 Å", "log10_prefactor": 12.4}, {"step": "SiCl2* + Cl* → SiCl3*", "times": "3", "rev-vdW-DF2": [-0.09, 0.25, 10.3, 10.8, 11.1], "r²SCAN+rVV10": [-0.09, 0.33, 9.4, 10.0, 10.5], "optB88-vdW": [-0.14, 0.22, 10.6, 11.0, 11.3], "RPBE": [-0.15, 0.29, 9.8, 10.4, 10.8], "bonds_at_the_saddle": "Si–Cl 3.01 Å", "log10_prefactor": 12.9}, {"step": "SiCl3* + Cl* → SiCl4*", "times": "3", "note": "Its top is the highest of several saddles.", "rev-vdW-DF2": [1.21, 1.47, -3.3, -0.5, 1.4], "r²SCAN+rVV10": [1.04, 1.39, -2.5, 0.1, 2.0], "optB88-vdW": [1.14, 1.47, -3.3, -0.5, 1.4], "RPBE": [0.78, 1.41, -2.6, 0.0, 1.9], "bonds_at_the_saddle": "Si–Cl 2.14 Å", "log10_prefactor": 12.4}, {"step": "SiCl4* → SiCl4(g)", "times": "3", "rev-vdW-DF2": [0.43, 0.43, 11.7, 12.3, 12.7], "r²SCAN+rVV10": [0.47, 0.47, 11.3, 11.9, 12.4], "optB88-vdW": [0.54, 0.54, 10.6, 11.3, 11.9], "RPBE": [-0.3, 0.0, 13.0, 13.1, 13.1], "log10_prefactor": 16.1}]}, {"dose": "SiCl4", "sum": "12 Mo(s) + 4 SiCl4(g) → 4 Mo3Si(s) + 16 Cl*", "steps": [{"step": "SiCl4(g) → SiCl4*", "times": "4", "rev-vdW-DF2": [-0.43, 0.0, 4.8, 4.8, 4.7], "r²SCAN+rVV10": [-0.47, 0.0, 4.8, 4.8, 4.7], "optB88-vdW": [-0.54, 0.0, 4.8, 4.8, 4.7], "RPBE": [0.3, 0.3, -1.7, -0.9, -0.3]}, {"step": "SiCl4* → SiCl3* + Cl*", "times": "4", "note": "Its top is the highest of several saddles.", "rev-vdW-DF2": [-1.21, 0.26, 9.4, 9.9, 10.2], "r²SCAN+rVV10": [-1.04, 0.35, 8.4, 9.1, 9.5], "optB88-vdW": [-1.14, 0.33, 8.7, 9.3, 9.7], "RPBE": [-0.78, 0.62, 5.5, 6.7, 7.5], "bonds_at_the_saddle": "Si–Cl 2.14 Å", "log10_prefactor": 12.2}, {"step": "SiCl3* → SiCl2* + Cl*", "times": "4", "rev-vdW-DF2": [0.09, 0.33, 9.5, 10.1, 10.6], "r²SCAN+rVV10": [0.09, 0.42, 8.7, 9.4, 10.0], "optB88-vdW": [0.14, 0.35, 9.3, 10.0, 10.4], "RPBE": [0.15, 0.45, 8.3, 9.2, 9.7], "bonds_at_the_saddle": "Si–Cl 3.01 Å", "log10_prefactor": 13.1}, {"step": "SiCl2* → SiCl* + Cl*", "times": "4", "rev-vdW-DF2": [0.01, 0.42, 8.3, 9.1, 9.6], "r²SCAN+rVV10": [-0.02, 0.46, 7.8, 8.7, 9.3], "optB88-vdW": [0.05, 0.44, 8.1, 8.9, 9.5], "RPBE": [-0.03, 0.31, 9.5, 10.0, 10.4], "bonds_at_the_saddle": "Cl–Si 2.25 Å", "log10_prefactor": 12.7}, {"step": "SiCl* → Cl* + Si*", "times": "4", "rev-vdW-DF2": [-0.14, 0.24, 10.0, 10.4, 10.7], "r²SCAN+rVV10": [-0.07, 0.36, 8.7, 9.3, 9.8], "optB88-vdW": [-0.07, 0.27, 9.6, 10.1, 10.5], "RPBE": [0.12, 0.39, 8.4, 9.1, 9.6], "bonds_at_the_saddle": "Si–Cl 2.30 Å", "log10_prefactor": 12.5}, {"step": "3 Mo(s) + Si* → Mo3Si(s)", "times": "4", "reaction_energy_eV": {"r²SCAN+rVV10": -1.03, "optB88-vdW": -0.8, "RPBE": -0.95}}]}, {"dose": "H2", "sum": "11 H2(g) + 16 Cl* + 3 O* → 16 HCl(g) + 3 H2O(g)", "steps": [{"step": "H2(g) → H2*", "times": "11", "rev-vdW-DF2": [-0.38, 0.0, 5.8, 5.7, 5.7], "r²SCAN+rVV10": [-0.45, 0.0, 5.8, 5.7, 5.7], "optB88-vdW": [-0.32, 0.0, 5.8, 5.7, 5.7], "RPBE": [-0.16, 0.0, 4.8, 4.7, 4.7]}, {"step": "H2* → 2 H*", "times": "5", "rev-vdW-DF2": [0.2, 0.24, 10.7, 11.1, 11.3], "r²SCAN+rVV10": [0.16, 0.26, 11.1, 11.4, 11.6], "optB88-vdW": [0.27, 0.27, 9.9, 10.4, 10.7], "RPBE": [0.3, 0.3, 9.7, 10.2, 10.6], "bonds_at_the_saddle": "H–H 1.39 Å", "log10_prefactor": 13.2}, {"step": "H2* + O* → OH* + H*", "times": "6", "rev-vdW-DF2": [0.16, 0.51, 7.7, 8.6, 9.2], "r²SCAN+rVV10": [0.08, 0.5, 7.8, 8.6, 9.2], "optB88-vdW": [0.2, 0.52, 7.6, 8.5, 9.1], "RPBE": [-0.05, 0.49, 7.9, 8.7, 9.3], "bonds_at_the_saddle": "H–H 0.95 Å, H–O 1.37 Å", "log10_prefactor": 13.0}, {"step": "Cl* + H* → HCl*", "times": "16", "rev-vdW-DF2": [0.92, 4.7, 6.5, 7.7], "r²SCAN+rVV10": [0.9, 0.96, 4.3, 6.1, 7.4], "optB88-vdW": [0.83, 0.88, 5.1, 6.8, 8.0], "RPBE": [0.72, 0.74, 6.5, 8.0, 9.1], "bonds_at_the_saddle": "Cl–H 1.33 Å", "log10_prefactor": 14.6}, {"step": "HCl* → HCl(g)", "times": "16", "rev-vdW-DF2": [0.29, 0.29, 11.6, 12.0, 12.2], "r²SCAN+rVV10": [0.32, 0.32, 11.2, 11.7, 12.0], "optB88-vdW": [0.3, 0.3, 11.5, 11.9, 12.2], "RPBE": [-0.12, 0.0, 13.0, 13.1, 13.1], "log10_prefactor": 14.5}, {"step": "2 OH* → H2O* + O*", "times": "3", "rev-vdW-DF2": [0.32, 0.32, 8.4, 9.1, 9.6], "r²SCAN+rVV10": [0.36, 0.36, 8.0, 8.7, 9.3], "optB88-vdW": [0.35, 0.35, 8.1, 8.8, 9.4], "RPBE": [0.6, 0.6, 5.4, 6.6, 7.5], "bonds_at_the_saddle": "O–H 1.22 Å, H–O 1.22 Å", "log10_prefactor": 11.9}, {"step": "H2O* → H2O(g)", "times": "3", "rev-vdW-DF2": [0.6, 0.6, 9.9, 10.8, 11.4], "r²SCAN+rVV10": [0.7, 0.7, 8.9, 10.0, 10.7], "optB88-vdW": [0.6, 0.6, 9.8, 10.8, 11.4], "RPBE": [0.2, 0.2, 13.0, 13.1, 13.1], "log10_prefactor": 16.1}]}]}, "competing_reactions": {"fastest_steps_of_each_reactant_and_ligand": {"MoOCl4*": [{"step": "MoOCl4* → MoOCl3* + Cl*", "values": "as above"}, {"step": "MoOCl4* → MoCl4* + O*", "rev-vdW-DF2": [-0.13, 0.47, 8.1, 8.9, 9.6], "r²SCAN+rVV10": [-0.05, 0.45, 8.3, 9.1, 9.7], "optB88-vdW": [-0.12, 0.46, 8.2, 9.1, 9.7], "RPBE": [-0.07, 0.45, 8.3, 9.2, 9.7], "bonds_at_the_saddle": "Mo–O 2.76 Å", "log10_prefactor": 13.1}, {"step": "MoOCl4* + Si* → MoOCl3* + SiCl*", "rev-vdW-DF2": [-0.31, 0.64, 6.0, 7.2, 8.1], "r²SCAN+rVV10": [-0.37, 0.73, 5.1, 6.5, 7.4], "optB88-vdW": [-0.32, 0.67, 5.7, 7.0, 7.8], "RPBE": [-0.32, 0.49, 7.6, 8.5, 9.2], "bonds_at_the_saddle": "Mo–Cl 3.46 Å, Cl–Si 2.52 Å", "log10_prefactor": 12.9}, {"step": "MoOCl4* → MoOCl4(g)", "rev-vdW-DF2": [3.48, 3.48, -18.2, -11.9, -7.5], "r²SCAN+rVV10": [3.67, 3.67, -20.2, -13.5, -8.9], "optB88-vdW": [3.5, 3.5, -18.3, -12.0, -7.6], "RPBE": [1.64, 1.64, 1.5, 4.4, 6.4], "log10_prefactor": 18.8}], "SiCl4*": [{"step": "SiCl4* → SiCl4(g)", "values": "as above"}, {"step": "SiCl4* → SiCl3* + Cl*", "values": "as above"}], "H2*": [{"step": "H2* → H2(g)", "rev-vdW-DF2": [0.38, 0.38, 11.6, 12.2, 12.5], "r²SCAN+rVV10": [0.45, 0.45, 10.9, 11.5, 12.0], "optB88-vdW": [0.32, 0.32, 12.2, 12.6, 12.9], "RPBE": [0.16, 0.16, 13.0, 13.1, 13.1], "log10_prefactor": 15.5}, {"step": "H2* → 2 H*", "values": "as above"}, {"step": "H2* + O* → OH* + H*", "values": "as above"}]}, "the_precursor_alone": {"about": "One dose and purge of the precursor on the clean face at 400 °C, in rev-vdW-DF2's simulation.", "gases_given_off_less_taken_up_per_nm2": {"MoOCl4(g)": -230, "MoOCl3(g)": 220, "Cl2(g)": 97, "MoCl4(g)": 16, "SiCl4(g)": 3.8, "MoO2Cl2(g)": 2.1, "Cl(g)": 0.0054}, "left_on_each_nm2": {"O*": 11, "Cl*": 0.33, "MoO2*": 0.07}, "doubt": "For its gases to leave at 400 °C, the model's crowding has to weaken their binding: Cl2's by at least 1.6 eV. On a real face they may stay, or react in another way.", "one_of_its_routes": "MoOCl4(g) → MoOCl3(g) + 1/2 Cl2(g)", "steps": [{"step": "MoOCl4(g) → MoOCl4*", "values": "as above"}, {"step": "MoOCl4* → MoOCl3* + Cl*", "values": "as above"}, {"step": "MoOCl3* → MoOCl3(g)", "rev-vdW-DF2": [3.24, 3.24, -13.8, -8.0, -3.9], "r²SCAN+rVV10": [3.25, 3.25, -13.9, -8.0, -4.0], "optB88-vdW": [3.18, 3.18, -13.2, -7.4, -3.4], "RPBE": [1.2, 1.2, 8.0, 10.0, 11.4], "log10_prefactor": 20.5}, {"step": "2 Cl* → Cl2(g)", "times": "1/2", "note": "No minimum was found for Cl2*, whose pieces stand for it.", "rev-vdW-DF2": [3.86, 3.86, -25.1, -18.1, -13.2], "r²SCAN+rVV10": [4.08, 4.08, -27.5, -20.1, -14.9], "optB88-vdW": [3.89, 3.89, -25.5, -18.4, -13.5], "RPBE": [3.16, 3.16, -17.6, -11.9, -7.9], "log10_prefactor": 15.8}]}, "by_thermodynamics": {"about": "Each reactant's most favourable overall reaction by itself or with the film, whatever its rate, among the calculated solids and this network's gases, by rev-vdW-DF2's free energy at 300 °C.", "MoOCl4": {"reaction": "1/2 Mo3Si(s) + MoOCl4(g) → 2 MoCl2(s) + 1/2 SiO2(s) + 1/2 Mo(s)", "electronic energy, and free energy at 200, 300 and 400 °C with each gas at 1 bar, in eV": {"rev-vdW-DF2": [-3.54, -2.34, -2.11, -1.88], "r²SCAN+rVV10": [-4.07, -2.88, -2.65, -2.42], "optB88-vdW": [-3.91, -2.71, -2.48, -2.25], "RPBE": [-2.03, -0.84, -0.61, -0.38]}, "agreement": "The functionals agree on the sign at 300 °C, where they differ by up to 2.04 eV, or 104% of its mean size."}, "SiCl4": "none", "H2": "none"}, "decomposition_in_the_gas": {"method": "Single points in Gaussian bases in our DFT code, on PBE0-D3(BJ) structures, for the single steps that a search with the learned potential OrbMol-v2 found likeliest. Saddles have transition-state theory's rates, and bonds that break without one a ceiling, from rejoining at every collision. The rates are for 10 Pa of the vapour in 100 Pa of N2, and are forward ones alone, so less is lost where the products rejoin. Surfaces, chains and routes of several steps aren't counted, and can be far faster. Against 5 measured rates of silanes' and aluminium alkyls' eliminations at high pressure, the rates were off by a mean factor of 18.1 in ωB97M-V, 19.8 in PBE0-D3(BJ) and 86.0 in r²SCAN-D4. As free-energy barriers, in ωB97M-V, 8 differences between them of over 0.2 eV (0.68 on average) were 29% off, and 100% had the right sign. So ωB97M-V missed our pass mark (tenfold, with differences under 50% off and 85% right in sign). No transition metal's rate was checked, nor the slowing at low pressure. These rates aren't in the simulation.", "MoOCl4": {"fastest_at_400_°C": "MoOCl4 → MoOCl3 + Cl", "log10 of a ceiling on the calculated channels' forward rate per second at 200, 300 and 400 °C": {"ωB97M-V": [-3.8, -0.9, 1.0], "PBE0-D3(BJ)": [-5.6, -2.3, -0.1], "r²SCAN-D4": [-8.2, -4.3, -1.8], "ωB97M(2)": [-5.7, -2.4, -0.2], "CCSD(T)": [-4.7, -1.6, 0.4]}}, "SiCl4": {"fastest_at_400_°C": "SiCl4 → SiCl3 + Cl", "log10 of a ceiling on the calculated channels' forward rate per second at 200, 300 and 400 °C": {"ωB97M-V": [-33.7, -25.2, -19.3], "PBE0-D3(BJ)": [-31.8, -23.6, -18.0], "r²SCAN-D4": [-31.6, -23.5, -17.9], "ωB97M(2)": [-33.3, -24.9, -19.1], "CCSD(T)": [-32.7, -24.4, -18.6]}}, "H2": {"fastest_at_400_°C": "H2 → 2 H", "log10 of a ceiling on the calculated channels' forward rate per second at 200, 300 and 400 °C": {"ωB97M-V": [-39.8, -31.6, -25.8], "PBE0-D3(BJ)": [-38.0, -30.1, -24.5], "r²SCAN-D4": [-39.4, -31.3, -25.6], "ωB97M(2)": [-39.8, -31.6, -25.8], "CCSD(T)": [-40.2, -31.9, -26.1]}}}}, "simulated_growth": {"about": "Simulated every 25 °C. Growth is the metal's atoms a nm² in the last cycle, and counts from 0.15. It's unlimited, as in chemical vapour deposition, if it's over 30 or if a dose of the precursor by itself still deposits over a quarter as much after 200 to 1,900 s of it, on the shared steps, which lack any traps or routes that this cycle's add. That deposit may then still be changing, by tenfold or more. What one reactant deposits otherwise is named at about that share, and etching is a net loss of the metal. Such rates assume an endless supply of gas. Self-limited growth needn't be saturated, since the cycle may clear the residues that stop a reactant by itself. A window is where growth is self-limited, the metal's share of the deposit is within 9 at.% of the film's, the precursor doesn't go on depositing with its residues, and no foreign solid is named. One is named only if it's favoured at the end of every dose (in unlimited growth, of the precursor's), among the elements and the incomplete set of compounds, nearly all binary, that were calculated. The face also has to hold over one atom a nm² of each of its foreign elements, even if only in whole ligands, so a solid may be favoured within a window too. Of several, the one that gains most for each of its atoms is named, though another may be more stable. Where the cycles swing, and no solid passes that test in all of them, one that passes it in over half of them is named. All four functionals put every checked deposition from a halide, a carbonyl or RuO4 too far uphill, by about half of its enthalpy's mean size, so a lack of growth, or etching, may be false even where they agree.", "doubt": "At 350 to 400 °C in r²SCAN+rVV10 the cycles don't settle, but swing, and their mean is given. Such swings need the model's uniform layer, and may not be real. In rev-vdW-DF2 at 325 to 400 °C a dose converts or removes nearly all of the main solid in the one layer within reach, so with a deeper reach it might go on. Near or below the simulated amounts of O*, DFT's layers rebuild the face or react, so their saturation is unsure, and a real face may go on reacting.", "rev-vdW-DF2": {"outcomes": {"50 to 150 °C": "no growth of Mo3Si, with solid SiO2 favoured", "175 to 250 °C": "no growth of Mo3Si", "275 to 300 °C": "etching", "325 to 650 °C": "etching; a dose converts or removes nearly all of the main solid within reach, so the amounts may depend on that assumed depth"}, "°C": [100, 150, 200, 250, 300, 350, 400], "Mo in a cycle": [0, 0, -0.11, -0.12, -1.6, -3.2, -5.8], "Si in a cycle": [0, 0, -0.038, -0.041, -0.52, -1.1, -1.9], "Mo from the precursor alone": [0, 0, 0, 0, 0, 0, 0], "at_250_°C_where_the_cycles_give_no_growth": {"left_on_each_nm2": {"O*": 7.4, "MoO2*": 0.12}}}, "r²SCAN+rVV10": {"outcomes": {"50 to 150 °C": "no growth of Mo3Si, with solid SiO2 favoured", "175 to 325 °C": "no growth of Mo3Si, with solid MoO2 favoured", "350 °C": "etching", "375 to 425 °C": "etching; a dose converts or removes nearly all of the main solid within reach, so the amounts may depend on that assumed depth", "450 to 475 °C": "etching", "500 to 650 °C": "etching; a dose converts or removes nearly all of the main solid within reach, so the amounts may depend on that assumed depth"}, "°C": [100, 150, 200, 250, 300, 350, 400], "Mo in a cycle": [0, 0, 0, 0, 0, -0.2, -1.2], "Si in a cycle": [0, 0, 0, 0, 0, -0.067, -0.41], "Mo from the precursor alone": [0, 0, 0, 0, 0, 0, 0], "still_changing_in_the_last_cycle": "450 °C", "where_the_film_loses_almost_only_Si,_which_can't_last": "125 °C", "where_the_layer_swings_from_cycle_to_cycle_so_that_the_last_ones'_mean_is_given": "350 to 425 °C", "at_325_°C_where_the_cycles_give_no_growth": {"left_on_each_nm2": {"O*": 13}}}, "optB88-vdW": {"outcomes": {"50 to 75 °C": "no growth of Mo3Si, with solid SiO2 favoured", "100 °C": "etching, with solid SiO2 favoured", "125 to 150 °C": "no growth of Mo3Si, with solid SiO2 favoured", "175 to 250 °C": "no growth of Mo3Si, with solid MoO2 favoured", "275 to 300 °C": "etching", "325 to 650 °C": "etching; a dose converts or removes nearly all of the main solid within reach, so the amounts may depend on that assumed depth"}, "°C": [100, 150, 200, 250, 300, 350, 400], "Mo in a cycle": [-0.24, 0, 0, 0, -1.6, -2.7, -4.5], "Si in a cycle": [-0.082, 0, 0, 0, -0.54, -0.9, -1.5], "Mo from the precursor alone": [0, 0, 0, 0, 0, 0, 0], "still_changing_in_the_last_cycle": "125 °C", "where_the_layer_swings_from_cycle_to_cycle_so_that_the_last_ones'_mean_is_given": "425 °C", "at_250_°C_where_the_cycles_give_no_growth": {"left_on_each_nm2": {"O*": 14}}}, "RPBE": {"outcomes": {"50 to 75 °C": "etching", "100 to 150 °C": "etching; a dose converts or removes nearly all of the main solid within reach, so the amounts may depend on that assumed depth", "175 to 200 °C": "etching", "225 to 650 °C": "etching; a dose converts or removes nearly all of the main solid within reach, so the amounts may depend on that assumed depth"}, "°C": [100, 150, 200, 250, 300, 350, 400], "Mo in a cycle": [-1.0, -3.8, -2.2, -11, -11, -11, -11], "Si in a cycle": [-0.34, -1.3, -0.74, -3.8, -3.8, -3.8, -3.8], "Mo from the precursor alone": [-0.0055, 0, "etches all within reach", "etches all within reach", "etches all within reach", "etches all within reach", "etches all within reach"]}, "rev-vdW-DF2, if every adsorbate crowds every other": {"50 °C": "no growth of Mo3Si, with solid MoCl2 favoured", "75 to 225 °C": "no growth of Mo3Si, with solid SiO2 favoured", "250 to 400 °C": "etching, with solid SiO2 favoured", "425 to 650 °C": "etching; a dose converts or removes nearly all of the main solid within reach, so the amounts may depend on that assumed depth"}, "rev-vdW-DF2, if a metal atom can join or leave the film with one halogen, as at a kink": {"50 °C": "etching", "75 to 100 °C": "etching, with solid SiO2 favoured", "125 °C": "etching, with solid SiO2 favoured; a dose converts or removes nearly all of the main solid within reach, so the amounts may depend on that assumed depth", "150 to 650 °C": "etching; a dose converts or removes nearly all of the main solid within reach, so the amounts may depend on that assumed depth"}}, "one_simulated_cycle": {"about": "Cycle 100 of rev-vdW-DF2's simulation at 400 °C, on each nm². Only the largest amounts are given.", "doses": [{"dose": "MoOCl4", "gases_given_off_less_taken_up": {"MoOCl4(g)": -220, "MoOCl3(g)": 200, "Cl2(g)": 90, "MoCl4(g)": 15, "SiCl4(g)": 3.9, "MoO2Cl2(g)": 2.8, "Cl(g)": 0.0053}, "left_after_its_purge": {"O*": 11, "Cl*": 0.25, "MoO2*": 0.069}, "change_in_solids": {"Mo(s)": 7.9, "Mo3Si(s)": -3.5, "Mo5Si3(s)": -0.096}}, {"dose": "SiCl4", "gases_given_off_less_taken_up": {"MoO2Cl2(g)": 2.4, "SiCl4(g)": -2.3, "SiCl2(g)": 0.44, "MoOCl3(g)": 0.4}, "left_after_its_purge": {"O*": 6.2, "Cl*": 2.8}, "change_in_solids": {"Mo(s)": -7.9, "Mo3Si(s)": 1.6, "Mo5Si3(s)": 0.098}}, {"dose": "H2", "gases_given_off_less_taken_up": {"H2(g)": -5.0, "H2O(g)": 3.6, "HCl(g)": 2.8}, "left_after_its_purge": {"O*": 2.7}, "change_in_solids": {}}]}, "simulated_window_up_to_400_°C": {"rev-vdW-DF2": "none", "r²SCAN+rVV10": "none", "optB88-vdW": "none", "RPBE": "none", "agreement": "No functional has one.", "rev-vdW-DF2, if every adsorbate crowds every other": "none", "rev-vdW-DF2, if a metal atom can join or leave the film with one halogen, as at a kink": "none"}}